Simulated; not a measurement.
{"formula": "Li6AsS5I", "space_group": "Cc", "property": "Seebeck coefficient against doping and temperature", "of": {"carriers": "holes"}, "method": {"name": "Boltzmann equation at a constant relaxation time, on r²SCAN's bands with spin–orbit coupling", "program": "The DFT code and BoltzTraP2 26.3.1", "known_error": "In our only tests with gaps over 1 eV in r²SCAN, on three oxides and TiCoSb, whose gaps reach 2.2 eV, it fell short of all 14 measured coefficients, typically by a third. Our checks add no k-points between the lines that a note describes, so a value can occasionally be off by several times what they show, above all where many bands cross near an edge, as in a supercell."}, "notes": ["Each mass is that of one parabolic band with as many holes and the same conductivity or Seebeck coefficient.", "The values without an axis are for grains of all orientations side by side. In so low a symmetry the axes are the conductivity's principal ones, which are found anew at each doping and temperature.", "While one sign of carrier conducts, the coefficient depends on how the relaxation time changes with energy, and not on its length. The second set of values has scattering in proportion to the density of states, which in doped crystals missed measurements by more, nearly always falling short, and sometimes had the wrong sign.", "The highest power factor is sought among the dopings of 10¹⁷ to 10²¹ per cm³ that give the coefficient the carriers' own sign, and leave the Fermi level within 0.5 eV of the gap.", "Doping only moves the Fermi level in the static crystal's bands, which is crude at 10²¹ per cm³. Phonon drag and polarons are left out, and whether the crystal can be so doped or so heated isn't calculated.", "The remaining notes are on the crystal's structure and ground state.", "The gap in r²SCAN is typically 20 to 30% too narrow, by our tests.", "With spin–orbit coupling a gap in r²SCAN is usually too narrow, so it needn't be nearer the real one than the gap without."], "caution": "The crystal's structure or ground state is in some doubt; see the notes after the results.", "structure": {"cell": {"a": 12.545, "b": 7.163, "c": 12.637, "beta": 108.96}, "sites": [["Li", "4a", 0, 0.0018, 0], ["Li", "4a", 0.0149, 0.4807, 0.4997], ["Li", "4a", 0.0173, 0.333, 0.2], ["Li", "4a", 0.1866, 0.249, 0.9214], ["Li", "4a", 0.2069, 0.01, 0.6928], ["Li", "4a", 0.2886, 0.4183, 0.1873], ["As", "4a", 0.2501, 0.2443, 0.4528], ["S", "4a", 0.067, 0.2352, 0.3941], ["S", "4a", 0.1232, 0.2519, 0.0802], ["S", "4a", 0.3036, 0.4925, 0.3855], ["S", "4a", 0.3125, 0.0025, 0.8926], ["S", "4a", 0.314, 0.2533, 0.6343], ["I", "4a", 0.0063, 0.2505, 0.6951]], "relaxed_in": "r²SCAN", "starting_structure": "a calculated one from the Materials Cloud three-dimensional crystals database, as copied in the data set Massive Atomic Diversity"}, "values": {"net_doping_per_cm3": [1e+18, 1e+19, 1e+20, 1e+21], "seebeck_coefficient_microvolt_per_K": {"300 K": [588, 392, 210, null], "600 K": [692, 494, 299, 124], "900 K": [746, 548, 351, 164]}, "seebeck_coefficient_with_scattering_by_density_of_states_microvolt_per_K": {"300 K": [495, 300, null, null], "600 K": [612, 415, 223, 59], "900 K": [672, 477, 281, 97]}, "seebeck_coefficient_by_axis_microvolt_per_K": {"best conducting": {"300 K": [null, null, null, null], "600 K": [null, null, null, null], "900 K": [null, null, null, null]}, "second": {"300 K": [null, null, null, null], "600 K": [null, null, null, null], "900 K": [null, null, null, null]}, "third": {"300 K": [null, null, null, null], "600 K": [null, null, null, null], "900 K": [null, null, null, null]}}, "conductivity_over_relaxation_time_1e18_per_ohm_m_s": {"300 K": [null, null, null, null], "600 K": [null, null, null, null], "900 K": [null, null, null, null]}, "conductivity_over_relaxation_time_by_axis_1e18_per_ohm_m_s": {"best conducting": {"300 K": [null, null, null, null], "600 K": [null, null, null, null], "900 K": [null, null, null, null]}, "second": {"300 K": [null, null, null, null], "600 K": [null, null, null, null], "900 K": [null, null, null, null]}, "third": {"300 K": [null, null, null, null], "600 K": [null, null, null, null], "900 K": [null, null, null, null]}}, "undoped_seebeck_coefficient_microvolt_per_K": {"900 K": null}, "undoped_seebeck_coefficient_with_scattering_by_density_of_states_microvolt_per_K": {"900 K": -928}, "undoped_seebeck_coefficient_by_axis_microvolt_per_K": {"best conducting": {"900 K": null}, "second": {"900 K": null}, "third": {"900 K": null}}, "undoped_conductivity_over_relaxation_time_1e18_per_ohm_m_s": {"900 K": null}, "undoped_conductivity_over_relaxation_time_by_axis_1e18_per_ohm_m_s": {"best conducting": {"900 K": null}, "second": {"900 K": null}, "third": {"900 K": null}}, "undoped_carriers_of_each_sign_per_cm3": {"900 K": 3200000000000000.0}, "fermi_level_below_the_valence_band_top_eV": {"300 K": [-0.11, -0.05, 0.02, 0.14], "600 K": [-0.28, -0.17, -0.04, 0.11], "900 K": [-0.5, -0.32, -0.14, 0.06]}, "conductivity_mass_in_electron_masses": {"300 K": [null, null, null, null], "600 K": [null, null, null, null], "900 K": [null, null, null, null]}, "seebeck_mass_in_electron_masses": {"300 K": [2.1, 2.1, 2.3, null], "600 K": [2.3, 2.3, 2.3, 2.3], "900 K": [2.4, 2.4, 2.4, 2.3]}, "highest_power_factor_over_relaxation_time_1e10_W_per_m_K2_s": {"300 K": null, "600 K": null, "900 K": null}, "doping_at_that_power_factor_per_cm3": {"300 K": null, "600 K": null, "900 K": null}, "seebeck_coefficient_at_that_power_factor_microvolt_per_K": {"300 K": null, "600 K": null, "900 K": null}, "gap_of_these_bands_eV": 1.65}, "ground_state": {"method": "r²SCAN", "program": "dft", "energy_above_hull_meV_per_atom": 0, "magnetic_order": "none"}, "notes_on_the_results": {"notes": ["The bands have a gap of 1.65 eV, against a gap of 1.75 eV without spin–orbit coupling.", "Within 0.3 eV of their top, the valence bands have maxima at Γ (one valley), at Γ (one valley, 0.04 eV lower), at the zone-boundary point k = (0, 0, 0.5) (one valley, in one spin–orbit branch, 0.09 eV lower), at a point near k = (0.03, 0, −0.31) (2 valleys, 0.17 eV lower) and further off at other points. Here k is in the reciprocal axes of the conventional cell. Valleys with a barrier of under 15 meV between them count as one. Where the coupling parts the spins, a valley that is named for a point may lie beside it. Where two bands cross, the interpolation can make the crossing look like a valley.", "The sums count the calculated bands' states within 1.2 eV of the band edges, with BoltzTraP2's limit on the Fermi function's argument (fd._FD_XMAX) set to 60. For the second set, our script finds the mean squared velocity at each energy in bins of 0.005 meV, on up to eight randomly shifted k-meshes.", "BoltzTraP2 interpolated the bands from 982 k-points that symmetry leaves distinct, and misses further points near the edges by about 1 meV. The crystal's lattice planes lie up to 12.0 Å apart, so each k-point near a band edge was put on a line of 16 across the zone, at right angles to those planes. As a check, the sums were repeated with lines of half as many, and with a Fourier series that is smoother from one line to the next, each time with other random shifts. That changes the given tables of Seebeck coefficients and conductivities by 5% or less, with a coefficient's size taken as at least 86 μV/K and at most 500. Any that it changes by over 5%, or doesn't give, is null, as is an axis's coefficient wherever its conductivity is. So is any mass or power factor that rests on one, or itself changes by over 10%, or whose best doping isn't settled.", "The undoped values hang on the gap, and the coefficient above all on the assumption that electrons and holes have the same relaxation time. At 900 K they hold only for a perfect crystal, since a real one's defects can outnumber so few carriers. At 300 and 600 K so few carriers cross the gap that they aren't given.", "The remaining notes are on the crystal's structure and ground state.", "The competing phase LiI in space group P6_3mc has its ions in tetrahedra, and isn't the usual form, which is rock salt."]}, "run_times": {"this_property": ["r²SCAN+SOC single point with band energies, 3 runs (26 atoms, 24 k-points): from 77 s (bands at 23 k-points) to 2.7 min (bands at 60 k-points) on 16 vCPUs (Intel Xeon), summing to 5.3 min.", "r²SCAN+SOC single point with band energies, 4 runs (26 atoms, 24 k-points): from 3.7 min to 8.0 min (both of those: bands at 219 k-points) on 16 vCPUs (Intel Xeon), summing to 24 min.", "BoltzTraP2, band interpolation and Boltzmann transport, 3 runs (26 atoms, 38 bands): from 31 s (494 irreducible k-points) to 42 s (982 irreducible k-points) on 4 vCPUs (AMD EPYC), summing to 1.9 min.", "BoltzTraP2, band interpolation and search for valleys (26 atoms, 38 bands, 111 irreducible k-points): 2 s on 4 vCPUs (Intel Xeon).", "Together these used 8.1 vCPU-hours."]}}